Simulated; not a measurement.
{"title": "SiF₄ leaving (*Si)SiF₃, with a neighbour's F, on Si(100)-(2×1), with one F on each dimer atom (after 2 F₂)", "sort": "elimination of a saturated product", "process": "chemical etching, by neutral molecules or atoms in a vacuum, with no ions, light or solvent", "equation": "(*Si)SiF₃ + *Si–F → *Si + *Si + SiF₄(g)", "notation": "A star marks an atom that is bound to the rest of the solid, a dot a dangling bond, and (g) one molecule or atom in the gas.", "surface": "Si(100)-(2×1), with one F on each dimer atom. The surface had already been through (*Si)₂(*SiF)SiF + F₂(g) → (*Si)₂SiF₂ + *SiF₂. Then came (*Si)₂SiF₂ + F₂(g) → (*Si)SiF₃ + *SiF. Each earlier step gave the lowest such product that a search found, whatever its barrier.", "series": [{"series": "A surface atom takes a neighbour's end group (the surface: Si(100)-(2×1), with one F on each dimer atom; the site: 1; the atom's end groups: F₃; the atom's bonds to the solid: 1; the earlier steps: 2 × F₂; the group that moves: F)", "what_changes": "the reacting element", "here": "Si"}, {"series": "A surface atom takes a neighbour's end group (the surface: Si(100)-(2×1), with one F on each dimer atom; the site: 1; the atom's end groups: F₃; the atom's bonds to the solid: 1; the earlier steps: 2 × F₂; the group that moves: F)", "what_changes": "the atom's replaced neighbours", "here": "none"}, {"series": "A surface atom takes a neighbour's end group (the atom's end groups: F₃; the atom's bonds to the solid: 1; the earlier steps: 2 × F₂; the group that moves: F)", "what_changes": "the surface and its site", "here": "Si(100)-(2×1), with one F on each dimer atom; site 1; (*Si)SiF₃"}, {"series": "A surface atom takes a neighbour's end group (the surface: Si(100)-(2×1), with one X on each dimer atom; the site: 1; the atom's end groups: X₃; the atom's bonds to the solid: 1; the earlier steps: 2 × X₂; the group that moves: X)", "what_changes": "the halogen X", "here": "F"}], "method": {"slab": "The slab was cut from the bulk crystal, with 7 atomic layers and an H-capped back. The lowest 2 layers and their H are held. For this record DFT relaxed all but the 32 held atoms of the slab's 84 (Si₅₆H₁₆F₁₂), in a periodic cell of 10.87 by 10.87 Å at 90° (1.18 nm²) that is 25 Å high.", "dft": "Plane-wave PAW DFT, with a cutoff of 570 eV (around which the plane waves fade out), a 2×2 mesh of k-points shifted from Γ by 0.5 and 0.5 of a step, Gaussian smearing of 0.01 eV and a dipole correction. Each gas is one molecule in a box, at the same cutoff. Structures were converged on r²SCAN+rVV10's own forces, to 0.03 eV/Å unless a doubt says otherwise, by our optimiser, in which a learned potential only chooses the next point. Each energy is then a single point with a search for lower electronic states, magnetic ones included. The values in HSE06-D3(BJ), rev-vdW-DF2 and RPBE are such single points on r²SCAN+rVV10's structures, and not those methods' own minima or saddles. RPBE has no dispersion term, so can put a state that dispersion binds, as it does a large adsorbed molecule, far too high.", "search": "Paths were searched with the potential PET-MAD (PET-MAD-S 1.6, learned from r²SCAN without spin), with D3(BJ) added. From 3 choices of reacting atoms it relaxed 98 poses with the bonds half made, tried to climb from 4 of them to saddles, and drove the bonds from 10 other starts, and found 13 paths, repeats included. 6 of the lowest paths were then tried in DFT. The record gives the lowest, preferring those without side reactions. Each saddle has a negative curvature in DFT, and was followed down on both sides. A lower path, or another reaction altogether, may exist. Beside those counts, a second search from 24 new starts, with another learned potential, offered DFT two further paths. The lowest product was also sought by a second search, from new starts.", "clusters": "A value “on a cluster” is the slab's in HSE06-D3(BJ), plus the named method's less HSE06-D3(BJ)'s on H18F4Si12, which is cut from each structure around the reacting atoms, with H on its 18 cut bonds. A gas is its own cluster. Those runs are the DFT code's, all-electron and scalar-relativistic, with the functionals in x2c-TZVPPall with added diffuse functions, and with no counterpoise correction. Whatever the cluster leaves out, such as most of a molecule's binding by dispersion, stays the hybrid's. As a test of the cut, the change from r²SCAN+rVV10 to HSE06-D3(BJ) in the barrier differs by 0.03 eV between cluster and slab, or 2% of that value.", "zero_point_terms": "They are harmonic, from the vibrations of 13 atoms at and around the reacting bonds, with all the others held."}, "known_errors": ["Against seven measured activation energies of eliminations from silanes, halodisilanes and germanes in the gas, r²SCAN+rVV10 with zero-point terms was off by 0.18 eV on average (8%), and missed our mark on the changes between like reactions (0.28 eV off, or about 100% of their mean size). On those molecules ωB97M-V (7%) and CCSD(T) (5%) met our marks. Taking SiF₂, SiCl₂, GeCl₂ or GeBr₂ out of a whole dimer on a perfect (100) terrace needed about twice the energy that their measured desorption temperatures imply (2.1 eV or 93% more, for an assumed prefactor of 10¹⁴ per second), which missed our mark, so a real face probably loses them by another route.", "In a random 44 steps with a whole barrier, a harder search from another seed moved that by a mean 0.04 eV (3%), and lowered no highest saddle by over 0.05 eV, but in two it found only a barrier 0.3 or 0.5 eV (5 or 48%) higher. Of eight with a partial or stray path, it lowered one by 1.05 eV (75% of those barriers' mean). Of 11 with no barrier, it gave a saddle in one. ", "Energies are electronic ones, extrapolated to no smearing, with no zero-point, thermal or entropy terms and no spin–orbit coupling. They hold for this slab and coverage, and the slab's size wasn't varied for this case.", "A surface that earlier steps prepared may not be in its lowest form. ", "The earlier steps leave the group in a pit, where its neighbours' new atoms can press on it, and its leaving relieves that strain. "], "reacting_bonds": {"mechanism_searched": "The reacting Si atom takes F from a nearby atom, and leaves. The two atoms that lose a bond are free to join.", "site_and_mechanism": "from a nearby atom", "bonds_to_form": ["Si49–F84"], "bonds_to_break": ["Si48–F84", "Si49–Si41"], "pairs_that_the_search_drew_together": ["Si48–Si41"]}, "outcome": "One saddle was found on the path.", "values": [{"quantity": "barrier", "definition": "The energy of the saddle less that of the surface before the step.", "eV": {"r²SCAN+rVV10": 1.5, "HSE06-D3(BJ)": 1.47, "rev-vdW-DF2": 1.33, "RPBE": 1.17, "ωB97M-V on a cluster": 1.55}, "agreement": "The slab's 3 methods with dispersion span 0.17 eV, or 11% of r²SCAN+rVV10's value.", "zero_point_term_to_add_eV": {"r²SCAN+rVV10": -0.04}}, {"quantity": "reverse barrier", "definition": "The energy of the saddle less that of the path's end.", "eV": {"r²SCAN+rVV10": 1.01, "HSE06-D3(BJ)": 1.06, "rev-vdW-DF2": 1.05, "RPBE": 1.32, "ωB97M-V on a cluster": 0.89}, "agreement": "The slab's 3 methods with dispersion span 0.05 eV, or 5% of r²SCAN+rVV10's value.", "zero_point_term_to_add_eV": {"r²SCAN+rVV10": -0.01}}, {"quantity": "reaction energy", "definition": "The energy of the products apart less that of the surface before the step. It's negative where the step releases energy. The surface after is the lowest of 2 relaxed forms.", "eV": {"r²SCAN+rVV10": 0.92, "HSE06-D3(BJ)": 0.8, "rev-vdW-DF2": 0.6, "RPBE": -0.42, "ωB97M-V on a cluster": 1.03}, "agreement": "The slab's 3 methods with dispersion agree on the sign, and span 0.32 eV, or 35% of r²SCAN+rVV10's value. RPBE, without dispersion, has the opposite sign to r²SCAN+rVV10.", "zero_point_term_to_add_eV": {"r²SCAN+rVV10": -0.05}}, {"quantity": "reaction energy before anything leaves", "definition": "The energy of the path's end less that of the surface before the step.", "eV": {"r²SCAN+rVV10": 0.49, "HSE06-D3(BJ)": 0.41, "rev-vdW-DF2": 0.28, "RPBE": -0.15, "ωB97M-V on a cluster": 0.66}, "agreement": "The slab's 3 methods with dispersion agree on the sign, and span 0.21 eV, or 43% of r²SCAN+rVV10's value. RPBE, without dispersion, has the opposite sign to r²SCAN+rVV10.", "zero_point_term_to_add_eV": {"r²SCAN+rVV10": -0.03}}, {"quantity": "desorption energy of what leaves", "definition": "The energy of the products apart less that of the path's end. It includes the surface's relaxation afterwards, and no barrier to it was searched for.", "eV": {"r²SCAN+rVV10": 0.43, "HSE06-D3(BJ)": 0.39, "rev-vdW-DF2": 0.31, "RPBE": -0.27, "ωB97M-V on a cluster": 0.37}, "agreement": "The slab's 3 methods with dispersion agree on the sign, and span 0.12 eV, or 28% of r²SCAN+rVV10's value. RPBE, without dispersion, has the opposite sign to r²SCAN+rVV10.", "zero_point_term_to_add_eV": {"r²SCAN+rVV10": -0.02}}], "rate_constants": {"about": "log₁₀ of rates in s⁻¹ over one saddle at one site, by harmonic transition-state theory. Each takes its method's energies, and r²SCAN+rVV10's quantum vibrations of the atoms that the zero-point terms cover, with those under 50 cm⁻¹ raised to that. The spread is that of the methods with dispersion. It isn't the whole error, since tunnelling, other paths, anharmonic motion and the other atoms' entropy are left out. None is given where a barrier is too low for the theory, or from a molecule that the method binds by under 3kT. They haven't been checked against measurements, and aren't rates of growth or etching.", "tables": [{"of": "From the surface before the step over the saddle.", "rates": [{"celsius": 25, "log10_per_second": {"r²SCAN+rVV10": -11.7, "HSE06-D3(BJ)": -11.1, "rev-vdW-DF2": -8.8, "RPBE": -6.1, "ωB97M-V on a cluster": -12.4}, "spread_in_decades": 3.6}, {"celsius": 250, "log10_per_second": {"r²SCAN+rVV10": -0.8, "HSE06-D3(BJ)": -0.5, "rev-vdW-DF2": 0.8, "RPBE": 2.3, "ωB97M-V on a cluster": -1.2}, "spread_in_decades": 2.0}, {"celsius": 600, "log10_per_second": {"r²SCAN+rVV10": 4.9, "HSE06-D3(BJ)": 5.1, "rev-vdW-DF2": 5.9, "RPBE": 6.9, "ωB97M-V on a cluster": 4.7}, "spread_in_decades": 1.2}]}, {"of": "Backwards from the path's end over the saddle.", "rates": [{"celsius": 25, "log10_per_second": {"r²SCAN+rVV10": -5.1, "HSE06-D3(BJ)": -5.9, "rev-vdW-DF2": -5.7, "RPBE": null, "ωB97M-V on a cluster": -3.0}, "spread_in_decades": 2.9}, {"celsius": 250, "log10_per_second": {"r²SCAN+rVV10": 2.2, "HSE06-D3(BJ)": 1.7, "rev-vdW-DF2": 1.8, "RPBE": null, "ωB97M-V on a cluster": 3.3}, "spread_in_decades": 1.6}, {"celsius": 600, "log10_per_second": {"r²SCAN+rVV10": 6.0, "HSE06-D3(BJ)": 5.8, "rev-vdW-DF2": 5.8, "RPBE": null, "ωB97M-V on a cluster": 6.7}, "spread_in_decades": 0.9}]}]}, "notes": ["A separate search over sites and conformers found no product of this equation alone that lies more than 0.05 eV below this path's.", "HSE06-D3(BJ)'s values, and those on a cluster that build on them, are less sure, since the program warned of the saddle (dispersion reference change)."], "states": {"about": "All of these are r²SCAN+rVV10's, unless a key names another method. An atom's number is its place in the cell, and a bonded neighbour is any atom within about 1.3 times the sum of the covalent radii, which at a saddle can be a mere contact. Energies count from the surface before the step, with any arriving gas far away. An imaginary wavenumber is from DFT's curvature along a direction that the optimiser's model gave, so its size is a lower limit. Bader's charges are left out where their basins were doubtful, and on a slab with covalent bonds between like atoms, where their signs can mislead. Löwdin's are on another scale, and are too positive by the electrons that their orbitals miss, as their mean shows. A slab's gap and edges are those of the whole thin slab at its k-points, surface states and underside included, so they aren't the material's own. Those points omit Γ, so they can overstate even the slab's gap, and serve only to compare states. Where a molecule has no bound empty level, its LUMO is a state of its box. The dipole is the whole cell's, and is positive where its positive end is on top.", "in_order": [{"state": "the surface before the step", "is": "a minimum", "energy_eV": 0.0, "lengths_Å": {"Si49–F84": 2.5, "Si48–F84": 1.64, "Si49–Si41": 2.33, "Si48–Si41": 4.1}, "bonded_neighbours_Å": {"Si41": "Si49 2.33, Si50 2.35, Si34 2.36, Si37 2.37", "Si48": "F84 1.64, Si36 2.32, Si56 2.33, Si33 2.38", "Si49": "F81 1.57, F73 1.59, F83 1.59, Si41 2.33", "F84": "Si48 1.64"}, "loewdin_charges_e": {"Si41": -0.11, "Si48": 0.6, "Si49": 1.7, "F84": -0.47, "mean of all atoms": 0.05}, "gap_eV": {"r²SCAN+rVV10": 1.62, "HSE06-D3(BJ)": 2.08}, "band_edges_from_the_vacuum_eV": {"r²SCAN+rVV10": {"highest_filled": -6.85, "lowest_empty": -5.24}, "HSE06-D3(BJ)": {"highest_filled": -7.24, "lowest_empty": -5.17}}, "dipole_e_Å": -1.06}, {"state": "the path's start", "is": "a minimum", "energy_eV": 0.0, "lengths_Å": {"Si49–F84": 2.5, "Si48–F84": 1.64, "Si49–Si41": 2.34, "Si48–Si41": 4.1}}, {"state": "the saddle", "is": "a saddle", "energy_eV": 1.5, "lengths_Å": {"Si49–F84": 1.66, "Si48–F84": 2.11, "Si49–Si41": 2.94, "Si48–Si41": 3.91}, "angles_deg": {"Si48–F84–Si49": 158, "Si41–Si49–F84": 79}, "imaginary_wavenumber_per_cm": 163, "bonded_neighbours_Å": {"Si41": "Si37 2.34, Si50 2.35, Si34 2.36", "Si48": "F84 2.11, Si36 2.33, Si33 2.35, Si56 2.35", "Si49": "F73 1.56, F81 1.57, F83 1.57, F84 1.66", "F84": "Si49 1.66, Si48 2.11"}, "loewdin_charges_e": {"Si41": -0.25, "Si48": 0.32, "Si49": 2.01, "F84": -0.43, "mean of all atoms": 0.05}, "gap_eV": {"r²SCAN+rVV10": 1.1, "HSE06-D3(BJ)": 1.48}, "dipole_e_Å": -0.99}, {"state": "the path's end", "is": "a minimum", "energy_eV": 0.49, "lengths_Å": {"Si49–F84": 1.57, "Si48–F84": 3.25, "Si49–Si41": 3.99, "Si48–Si41": 3.05}, "bonded_neighbours_Å": {"Si41": "Si37 2.35, Si34 2.38, Si50 2.46", "Si48": "Si36 2.35, Si33 2.38, Si56 2.46", "Si49": "F81 1.55, F73 1.56, F84 1.57, F83 1.57", "F84": "Si49 1.57"}, "loewdin_charges_e": {"Si41": 0.0, "Si48": 0.01, "Si49": 2.14, "F84": -0.47, "mean of all atoms": 0.04}, "gap_eV": {"r²SCAN+rVV10": 0.94, "HSE06-D3(BJ)": 1.35}, "dipole_e_Å": -0.84}, {"state": "the surface after the step", "is": "a minimum", "lengths_Å": {"Si48–Si41": 3.05}, "bonded_neighbours_Å": {"Si41": "Si37 2.36, Si34 2.38, Si50 2.46", "Si48": "Si36 2.36, Si33 2.38, Si56 2.46"}, "loewdin_charges_e": {"Si41": 0.0, "Si48": 0.0, "mean of all atoms": 0.04}, "gap_eV": {"r²SCAN+rVV10": 0.92, "HSE06-D3(BJ)": 1.34}, "band_edges_from_the_vacuum_eV": {"r²SCAN+rVV10": {"highest_filled": -6.67, "lowest_empty": -5.75}, "HSE06-D3(BJ)": {"highest_filled": -7.03, "lowest_empty": -5.69}}, "dipole_e_Å": -0.92}, {"state": "the leaving gas", "is": "a molecule of SiF₄", "lengths_Å": {"Si49–F84": 1.56}, "bonded_neighbours_Å": {"Si49": "F83 1.56, F84 1.56, F81 1.56, F73 1.56", "F84": "Si49 1.56"}, "loewdin_charges_e": {"Si49": 2.19, "F84": -0.47, "mean of all atoms": 0.06}, "homo_lumo_gap_eV": {"r²SCAN+rVV10": 10.51, "HSE06-D3(BJ)": 11.53}}]}, "structures": {"about": "Positions in Å of the reacting groups and the atoms that hold them, with the vacuum along +z. The minima and saddles are r²SCAN+rVV10's. The slab is periodic in its plane, so two bonded atoms may be printed a cell apart.", "the path's start": "Si33 0.04 5.45 12.49; Si34 2.75 8.23 12.44; Si36 2.71 2.64 12.20; Si37 5.33 5.40 12.38; Si41 4.17 6.91 13.78; Si48 1.40 3.89 13.66; Si49 2.85 6.69 15.70; Si50 6.05 7.75 14.92; Si56 0.47 2.18 14.96; F73 3.38 5.80 16.87; F81 1.30 6.37 15.47; F83 2.82 8.19 16.21; F84 2.63 4.47 14.57", "the saddle": "Si33 -0.03 5.48 12.45; Si34 2.76 8.13 12.48; Si36 2.79 2.75 12.28; Si37 5.38 5.45 12.33; Si41 4.02 6.64 13.81; Si48 1.25 3.88 13.60; Si49 2.68 5.93 16.33; Si50 5.84 7.65 14.89; Si56 0.45 2.13 14.95; F73 4.15 5.79 16.84; F81 1.81 5.54 17.58; F83 2.19 7.38 15.99; F84 2.10 4.74 15.34", "the path's end": "Si33 0.03 5.47 12.48; Si34 2.69 8.13 12.48; Si36 2.77 2.78 12.27; Si37 5.37 5.39 12.27; Si41 3.85 6.46 13.71; Si48 1.70 4.30 13.72; Si49 1.96 6.66 17.22; Si50 5.73 7.48 14.92; Si56 0.67 2.42 14.92; F73 3.17 5.72 17.51; F81 1.40 7.22 18.55; F83 2.46 7.81 16.29; F84 0.87 5.83 16.46"}, "run_times": ["search for the lowest product with the learned potential PET-MAD and D3(BJ), 3 runs (82 to 84 atoms): 136 to 282 s each on 16 vCPUs (AMD EPYC, Intel Xeon).", "r²SCAN+rVV10 relaxation, with the learned potential PET-MAD choosing the steps, 11 runs (79 to 84 atoms): 30 to 275 s each on 16 vCPUs (AMD EPYC, Intel Xeon).", "r²SCAN+rVV10 single point, with a search for lower electronic states, 15 runs (79 to 84 atoms): 46 to 183 s each on 16 vCPUs (AMD EPYC).", "r²SCAN+rVV10 relaxation of a molecule in the DFT code, with the learned potential PET-MAD choosing the steps, 3 runs (2 to 5 atoms): 16 to 32 s each on 8 vCPUs (AMD EPYC).", "r²SCAN+rVV10 single point of a molecule in the DFT code, with a search for lower electronic states, 3 runs (2 to 5 atoms): 18 to 33 s each on 8 vCPUs (AMD EPYC).", "relaxations with the learned potential PET-MAD and D3(BJ) (84 atoms): 162 s on 8 vCPUs (AMD EPYC).", "search for the step's paths with the learned potential PET-MAD and D3(BJ) (84 atoms): 835 s on 16 vCPUs (AMD EPYC).", "starts for a second search with the learned potential PET-MAD and D3(BJ) (84 atoms): 278 s on 8 vCPUs (AMD EPYC).", "searches for saddles and their ends with a learned potential, and not DFT (84 atoms): 52 s on one shared H100.", "single points on a second search's paths with the learned potential PET-MAD and D3(BJ) (84 atoms): 52 s on 4 vCPUs (AMD EPYC).", "r²SCAN+rVV10 search for saddles and their ends in the DFT code, with the learned potential PET-MAD choosing the steps (84 atoms): 1,668 s on 16 vCPUs (AMD EPYC).", "first guesses at the step's saddles with the learned potential PET-MAD and D3(BJ) (84 atoms): 252 s on 16 vCPUs (AMD EPYC).", "relaxations with a learned potential, and not DFT (79 atoms): 6 s on one shared H100.", "checks of the proposed structures with the learned potential PET-MAD and D3(BJ) (84 atoms): 26 s on 8 vCPUs (Intel Xeon).", "rev-vdW-DF2 single point of a molecule in the DFT code, with a search for lower electronic states (5 atoms): 17 s on 8 vCPUs (AMD EPYC).", "RPBE single point of a molecule in the DFT code, with a search for lower electronic states (5 atoms): 10 s on 8 vCPUs (AMD EPYC).", "HSE06-D3(BJ) single point of a molecule in the DFT code, with a search for lower electronic states (5 atoms): 16 s on 8 vCPUs (AMD EPYC).", "rev-vdW-DF2 single point, with a search for lower electronic states (84 atoms): 48 s on 16 vCPUs (AMD EPYC).", "RPBE single point, with a search for lower electronic states (84 atoms): 48 s on 16 vCPUs (AMD EPYC).", "HSE06-D3(BJ) single point, with a search for lower electronic states (84 atoms): 18 s on one H100.", "rev-vdW-DF2 single points on 3 structures in the DFT code, with a search for lower electronic states (84 atoms): 221 s on 16 vCPUs (AMD EPYC).", "RPBE single points on 3 structures in the DFT code, with a search for lower electronic states (84 atoms): 180 s on 16 vCPUs (AMD EPYC).", "HSE06-D3(BJ) single points on 3 structures in the DFT code, with a search for lower electronic states (84 atoms): 44 s on one H100.", "r²SCAN+rVV10 force constants by finite differences in the DFT code, 4 runs (79 to 84 atoms): 491 to 756 s each on 16 vCPUs (AMD EPYC).", "r²SCAN+rVV10 force constants by finite differences in the DFT code (5 atoms): 86 s on 8 vCPUs (AMD EPYC).", "single points of a molecule or a capped cluster in HSE06-D3(BJ), ωB97M-V, r²SCAN+rVV10, in a triple-zeta basis, in the DFT code, 5 runs (5 to 34 atoms): 4 to 71 s each on 8 vCPUs (AMD EPYC)."]}